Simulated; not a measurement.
{"formula": "Mn3Sb5O9I3", "space_group": "P-1", "property": "electric field gradients and quadrupole couplings", "method": {"name": "r²SCAN+U+rVV10 (U = 1.7 eV on Mn)", "program": "dft", "known_error": "In our tests on 74 crystals, none a known magnet or with a U, 83 quadrupole couplings lay typically 10% from the measured ones, but small ones can be far off, and in four salts with nearly degenerate d orbitals Fe's Mössbauer splittings were mostly 1.6 to 3 times too large."}, "notes": ["The gradients are for atoms at rest. Vzz is the tensor's principal value of largest size. A coupling is the size of eQVzz/h, for the isotope's tabulated quadrupole moment Q (Stone, IAEA, INDC(NDS)-0833, 2021). A site's number counts its element's sites in the structure's order.", "Spin–orbit coupling is left out, which can move the gradients at and beside Sb and I. In our tests it moved some heavy elements' by next to nothing, and Bi's in Bi₂Se₃ by over half.", "The gradients are those of the magnetic state, whose order, uneven filling of the orbitals or slight distortion can give a site a gradient or an asymmetry that the structure's symmetry forbids. Where it makes a site's atoms differ, the largest is given. An NQR line leaves out the hyperfine field of that order, which would split it.", "The remaining notes are on the crystal's structure and ground state.", "In our tests on oxides, the gap in r²SCAN with a U missed measured ones by 0.5 eV on average, and was about as often too wide as too narrow.", "r²SCAN+U+rVV10 can choose the wrong magnetic order, or give one to a crystal that really has none."], "caution": "Some of these results are doubtful; see the notes after them.", "structure": {"cell": {"a": 8.167, "b": 8.793, "c": 12.284, "alpha": 77.63, "beta": 84.8, "gamma": 69.67}, "sites": [["Mn", "2i", 0.0212, 0.4716, 0.1297], ["Mn", "2i", 0.2931, 0.5105, 0.6451], ["Mn", "2i", 0.3914, 0.4058, 0.9347], ["Sb", "2i", 0.1214, 0.3127, 0.4985], ["Sb", "2i", 0.1833, 0.7765, 0.98], ["Sb", "2i", 0.215, 0.1686, 0.7991], ["Sb", "2i", 0.2409, 0.6644, 0.2584], ["Sb", "2i", 0.4709, 0.2818, 0.2476], ["O", "2i", 0.0257, 0.7601, 0.135], ["O", "2i", 0.0808, 0.2668, 0.6593], ["O", "2i", 0.1387, 0.5328, 0.5132], ["O", "2i", 0.1465, 0.565, 0.9804], ["O", "2i", 0.2188, 0.4469, 0.2357], ["O", "2i", 0.2308, 0.3869, 0.8043], ["O", "2i", 0.351, 0.7021, 0.1056], ["O", "2i", 0.4371, 0.6476, 0.9045], ["O", "2i", 0.4926, 0.4758, 0.2954], ["I", "2i", 0.0932, 0.8378, 0.6813], ["I", "2i", 0.2846, 0.1302, 0.0807], ["I", "2i", 0.4821, 0.8055, 0.4251]], "relaxed_in": "r²SCAN+U+rVV10 (U = 1.7 eV on Mn)", "starting_structure": "a calculated one from the Materials Project"}, "values": {"sites": {"Mn1": {"Vzz_1e21_V_per_m2": 6.68, "asymmetry": 0.82, "isotope": "55Mn", "quadrupole_coupling_size_MHz": 53.3, "highest_NQR_line_MHz": 14.5}, "Mn2": {"Vzz_1e21_V_per_m2": -8.31, "asymmetry": 0.39, "isotope": "55Mn", "quadrupole_coupling_size_MHz": 66.3, "highest_NQR_line_MHz": 19.3}, "Mn3": {"Vzz_1e21_V_per_m2": -7.4, "asymmetry": 0.59, "isotope": "55Mn", "quadrupole_coupling_size_MHz": 59.0, "highest_NQR_line_MHz": 16.7}, "Sb1": {"Vzz_1e21_V_per_m2": -36.6, "asymmetry": 0.22, "isotope": "121Sb", "quadrupole_coupling_size_MHz": 480, "highest_NQR_line_MHz": 143}, "Sb2": {"Vzz_1e21_V_per_m2": -37.2, "asymmetry": 0.49, "isotope": "121Sb", "quadrupole_coupling_size_MHz": 489, "highest_NQR_line_MHz": 141}, "Sb3": {"Vzz_1e21_V_per_m2": -38.1, "asymmetry": 0.21, "isotope": "121Sb", "quadrupole_coupling_size_MHz": 500, "highest_NQR_line_MHz": 149}, "Sb4": {"Vzz_1e21_V_per_m2": -35.3, "asymmetry": 0.17, "isotope": "121Sb", "quadrupole_coupling_size_MHz": 464, "highest_NQR_line_MHz": 138}, "Sb5": {"Vzz_1e21_V_per_m2": -36.5, "asymmetry": 0.35, "isotope": "121Sb", "quadrupole_coupling_size_MHz": 480, "highest_NQR_line_MHz": 141}, "O1": {"Vzz_1e21_V_per_m2": 6.4, "asymmetry": 1.0, "isotope": "17O", "quadrupole_coupling_size_MHz": 3.96, "highest_NQR_line_MHz": 1.05}, "O2": {"Vzz_1e21_V_per_m2": 9.56, "asymmetry": 0.56, "isotope": "17O", "quadrupole_coupling_size_MHz": 5.92, "highest_NQR_line_MHz": 1.69}, "O3": {"Vzz_1e21_V_per_m2": -6.77, "asymmetry": 0.93, "isotope": "17O", "quadrupole_coupling_size_MHz": 4.19, "highest_NQR_line_MHz": 1.12}, "O4": {"Vzz_1e21_V_per_m2": 6.93, "asymmetry": 0.16, "isotope": "17O", "quadrupole_coupling_size_MHz": 4.29, "highest_NQR_line_MHz": 1.28}, "O5": {"Vzz_1e21_V_per_m2": -6.97, "asymmetry": 0.91, "isotope": "17O", "quadrupole_coupling_size_MHz": 4.31, "highest_NQR_line_MHz": 1.16}, "O6": {"Vzz_1e21_V_per_m2": 6.13, "asymmetry": 0.16, "isotope": "17O", "quadrupole_coupling_size_MHz": 3.79, "highest_NQR_line_MHz": 1.13}, "O7": {"Vzz_1e21_V_per_m2": -7.74, "asymmetry": 0.83, "isotope": "17O", "quadrupole_coupling_size_MHz": 4.79, "highest_NQR_line_MHz": 1.3}, "O8": {"Vzz_1e21_V_per_m2": 7.05, "asymmetry": 0.63, "isotope": "17O", "quadrupole_coupling_size_MHz": 4.36, "highest_NQR_line_MHz": 1.23}, "O9": {"Vzz_1e21_V_per_m2": -6.88, "asymmetry": 0.89, "isotope": "17O", "quadrupole_coupling_size_MHz": 4.26, "highest_NQR_line_MHz": 1.15}, "I1": {"Vzz_1e21_V_per_m2": -10.8, "asymmetry": 0.85, "Vzz_axis": "at 79° to its shortest bond (to Mn)", "isotope": "127I", "quadrupole_coupling_size_MHz": 180, "highest_NQR_line_MHz": 48.9}, "I2": {"Vzz_1e21_V_per_m2": -9.4, "asymmetry": 0.99, "isotope": "127I", "quadrupole_coupling_size_MHz": 156, "highest_NQR_line_MHz": 41.4}, "I3": {"Vzz_1e21_V_per_m2": 10.6, "asymmetry": 0.89, "Vzz_axis": "at 50° to its shortest bond (to Mn)", "isotope": "127I", "quadrupole_coupling_size_MHz": 177, "highest_NQR_line_MHz": 47.6}}}, "ground_state": {"method": "r²SCAN+U+rVV10", "program": "dft", "energy_above_hull_meV_per_atom": 0, "magnetic_order": "antiferromagnetic"}, "notes_on_the_results": {"notes": ["By Löwdin's projections, I1's p orbital along the axis of Vzz holds 1.89 electrons, and the two across it 1.81 each on average; I2's p orbital along the axis of Vzz holds 1.88 electrons, and the two across it 1.81 each on average; I3's p orbital along the axis of Vzz holds 1.75 electrons, and the two across it 1.85 each on average. These counts move charge from anions to cations, so they compare only between sites with like neighbours, and to about 0.03 electron. In our tests an imbalance of under 0.2 electron followed the gradient poorly.", "Where the asymmetry is near 1, Vzz's sign and axis say little."]}, "run_times": {"this_property": ["r²SCAN+U+rVV10 single point with electric field gradients (40 atoms, 64 k-points, spin-polarised): 8.6 min on 16 vCPUs (AMD EPYC).", "r²SCAN+U+rVV10 single point (40 atoms, 64 k-points, spin-polarised): 11 min on 16 vCPUs (AMD EPYC).", "Together these used 5.2 vCPU-hours."]}}